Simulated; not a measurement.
{"series": "Guests making the same hops into vacancies of amorphous Zr₄₁Si₁₁N₄₈, in which only the guest changes", "guest": "Zr", "host": "amorphous Zr₄₁Si₁₁N₄₈", "what": "One Zr atom on a site of Zr, hopping into a vacancy of that site's element beside it. A real glass needn't diffuse by vacancies, which can close up, above all when it's warm.", "method": "Plane-wave PAW DFT in our DFT code, in neutral cells at the host's own lattice, with a Gaussian smearing of 0.1 eV and no vibrational terms. r²SCAN relaxed the atoms to about 0.025 eV/Å, and ran climbing-image elastic bands to 0.06, at the one k-point (¼, ¼, ¼) and without the program's default test that a top has only one unstable direction. Its energies are single points with a search for lower electronic states, on a shifted 2×2×2 mesh, with a smooth cutoff centred on 510 eV, and are extrapolated to no smearing. PBEsol and RPBE have the same structures, scaled to the host's volume in that functional, with no relaxation or search of their own, so a very low barrier can come out negative. They start from r²SCAN's state, or for a foreign guest from V to Ni afresh, with a moment on it.", "search": "The learned potential PET-MAD-S 1.6 tried 24 random vacancies, each with up to three of its nearest like atoms. 19 stayed open at both ends of a hop with a barrier, and each took its easiest such hop. r²SCAN ran 11 of them for the host's own atom, and these are among those that it confirmed. So they aren't a fair sample of all its sites, and probably favour that atom over a guest. A guest starts from that atom's band. The potential also relaxed three bowed paths for it, and r²SCAN ran the lowest that went another way, if that was about as low. Other neighbours' hops, and the vacancy's way back round the guest, weren't tried.", "definitions": "The substitution energy is that of exchanging a host atom for the guest, with both elements as reservoirs. It and the binding count from any lower state to which the host relaxed once its atom was put back (host_settled_by_eV). A vacancy's formation energy is against its own element too. The binding is positive where the guest makes the vacancy cheaper to form. The barrier is the path's top over its start. The activation over the host's own atom is the guest's barrier, less that atom's on the same hop and less the binding. An element's reference is its crystal, relaxed in each functional: hexagonal close-packed Zr. A rate is (kT/h) exp(−barrier/kT), with that prefactor assumed, for a guest that is already at the start. It ignores the hop back, and so is no rate of diffusion. Neighbours lie within 0.45 Å of the sum of the two covalent radii. Charges and volumes are Bader's, and are null where the program warned of unstable basins at or beside the guest, and for Be, whose charges proved erratic. Moments are Hirshfeld's, and in a host that is otherwise no magnet a small one on the cell alone may be an artefact. atoms_near lists those within 3.6 Å of the guest, by their x, y and z from it in Å. band is at the one k-point, and gives each image's distance of the guest from its start in Å, and its energy in eV. Of the other bands, an unfinished one was usually stopped as too high, so its top is no saddle, and one to no well ends under 0.05 eV below its top. band's_warnings are the program's own codes. estimated_change_at_a_relaxed_volume_eV comes from the pressures and the bulk modulus, and isn't included in any value.", "lab_check": "This sort of host hasn't been checked. In metallic glasses, changes between guests in the main method's mean activation over the host's own atom missed those in measured activation energies of diffusion by 105% of their size.", "known_errors": "Sites differ, and one guest's barriers in one host scatter by a median 60% of their mean. A missed path leaves a barrier too high. Twice as many bowed paths from another seed moved 48 barriers by a mean of 0.000 eV (0.0% of their mean size). Going from the one k-point to the mesh moved 1309 barriers of voids and vacancies by a mean of 0.05 eV (5% of their mean size), and a 3×3×3 mesh then moved 16 voids' barriers by a mean of 0.02 eV (1% of their mean size). VASP's r²SCAN, on the same structures, differed from 23 barriers by a mean of 0.005 eV (0.5% of their mean size). The test of a top's order left 13 voids' barriers unchanged, 12 of them in metallic glasses. Three more, in trial cells of nitrides, gave no comparison, as the repeat found a lower start. No larger cell was tried.", "the_host": {"cells": "3 periodic cells with no surface, chosen from four or five for a low energy and no strong Bragg peak, though so small a cell can be partly ordered or demixed. Learned potentials quenched them from the melt (NEP89, under 1 GPa, at about 100 and 500 K/ps; PET-MAD-S 1.6 at about 200 K/ps), with springs to keep hot anions from pairing. The learned PET-MAD-S 1.6 annealed each briefly and kept whichever of 430 or more local disturbances, swaps of unlike atoms among them, lowered it, and r²SCAN relaxed it to about zero stress. Such a glass can still settle further, and a deposited film can be more porous, less pure or crystalline.", "atoms_in_a_cell": {"N": 54, "Si": 12, "Zr": 46}, "in_r²SCAN_without_spin": {"density_g_cm3": 5.44, "one_cell's_rough_bulk_modulus_GPa": 140, "states_at_the_Fermi_level_per_eV_and_atom": 0.15}}, "over_the_hops": {"on_Zr_sites": {"barrier_eV": {"count": 4, "mean": {"r²SCAN": 1.97, "PBEsol": 2.03, "RPBE": 1.83}, "r²SCAN's_range": [0.39, 2.83], "r²SCAN's_standard_error": 0.55, "methods'_agreement_beyond_0.05_eV": {"on_each_member's_sign": {"agree": 4, "disagree": 0}, "on_each_pair's_order": {"agree": 6, "disagree": 0}}}}}, "hops": [{"hop": 1, "cell": 1, "between_sites_of": "Zr", "barrier_eV": {"r²SCAN": 2.61, "PBEsol": 2.78, "RPBE": 2.51}, "end_over_start_eV": {"r²SCAN": 1.56, "PBEsol": 1.76, "RPBE": 1.53}, "vacancy's_formation_energy_with_no_guest_eV": {"r²SCAN": 1.91, "PBEsol": 2.04, "RPBE": 1.53}, "log10_of_the_hop's_rate_per_s": {"100 °C": {"r²SCAN": -22.4, "PBEsol": -24.6, "RPBE": -21.0, "spread": 3.6}, "400 °C": {"r²SCAN": -6.4, "PBEsol": -7.7, "RPBE": -5.6, "spread": 2.1}}, "in_r²SCAN": {"at_the_start": {"neighbours": {"N": {"count": 4, "shortest_Å": 2.1, "mean_Å": 2.21}, "Si": {"count": 1, "shortest_Å": 2.6, "mean_Å": 2.6}, "Zr": {"count": 8, "shortest_Å": 3.17, "mean_Å": 3.45}}, "charge_e": 2.05, "volume_Å³": 13.4, "moment_μB": 0.0, "atoms_near": "N 1.39 1.36 -0.78; N -0.29 -0.69 1.97; N 1.32 -1.85 -0.19; N -1.83 1.43 0.46; Si -1.78 -1.45 -1.21; Zr -1.42 1.32 2.51; Zr 0.31 -2.81 1.45; Zr -0.77 -0.02 -3.37; Zr -3.11 1.04 -1.21; Zr 0.30 -3.06 -1.70; Zr -2.49 -1.59 1.99; Zr 2.60 2.39 0.55"}, "at_the_top": {"neighbours": {"N": {"count": 2, "shortest_Å": 2.04, "mean_Å": 2.07}, "Si": {"count": 2, "shortest_Å": 2.9, "mean_Å": 2.99}, "Zr": {"count": 6, "shortest_Å": 3.07, "mean_Å": 3.36}}, "charge_e": 1.47, "volume_Å³": 19.6, "moment_μB": 0.0, "cell's_moment_μB": 0.2, "atoms_near": "N 1.95 0.16 -0.58; N -1.81 -0.30 1.02; Si 0.03 2.12 1.98; Zr -2.87 -0.72 -0.82; Si -1.05 -2.87 -0.43; Zr -0.99 -0.48 3.00; Zr -0.45 -1.72 -2.82; Zr 3.14 0.57 1.07; N 0.04 -2.33 2.53; Zr -2.72 1.64 1.38"}, "moving_most_across_the_top": "the guest", "at_the_end": {"neighbours": {"N": {"count": 3, "shortest_Å": 2.0, "mean_Å": 2.13}, "Si": {"count": 2, "shortest_Å": 2.79, "mean_Å": 2.87}, "Zr": {"count": 8, "shortest_Å": 3.25, "mean_Å": 3.49}}, "charge_e": 1.74, "volume_Å³": 16.1, "moment_μB": 0.0}, "jump_Å": 2.69, "neighbours_left_behind": 6, "other_atoms_that_moved_over_1_Å": [], "band": [[0.0, 0.0], [0.2, 0.13], [0.5, 0.6], [0.9, 1.46], [1.3, 2.09], [1.9, 2.6], [2.2, 2.38], [2.6, 1.89], [2.7, 1.66], [2.7, 1.6]], "moved_with_spin": false, "rise_in_the_cell's_pressure_from_start_to_top_GPa": 0.63, "estimated_change_at_a_relaxed_volume_eV": {"barrier": 0.01}}}, {"hop": 2, "cell": 2, "between_sites_of": "Zr", "barrier_eV": {"r²SCAN": 2.05, "PBEsol": 2.2, "RPBE": 1.78}, "end_over_start_eV": {"r²SCAN": 1.36, "PBEsol": 1.44, "RPBE": 1.22}, "vacancy's_formation_energy_with_no_guest_eV": {"r²SCAN": 2.21, "PBEsol": 2.77, "RPBE": 2.02}, "log10_of_the_hop's_rate_per_s": {"100 °C": {"r²SCAN": -14.8, "PBEsol": -16.8, "RPBE": -11.1, "spread": 5.7}, "400 °C": {"r²SCAN": -2.2, "PBEsol": -3.3, "RPBE": -0.2, "spread": 3.1}}, "in_r²SCAN": {"at_the_start": {"neighbours": {"N": {"count": 5, "shortest_Å": 2.08, "mean_Å": 2.18}, "Si": {"count": 1, "shortest_Å": 2.91, "mean_Å": 2.91}, "Zr": {"count": 9, "shortest_Å": 3.14, "mean_Å": 3.44}}, "charge_e": 2.22, "volume_Å³": 11.5, "moment_μB": 0.0, "atoms_near": "N 0.83 -1.52 -1.15; N -0.29 -0.70 2.01; N -1.51 1.59 0.18; N 1.91 0.51 0.97; N 0.80 1.33 -1.66; Si -2.26 -1.08 -1.48; Zr -1.41 1.83 -2.13; Zr -1.21 1.15 2.66; Zr 2.79 1.29 -0.78; Zr 1.75 -1.41 2.24; Zr 1.06 -0.36 -3.05"}, "at_the_top": {"neighbours": {"N": {"count": 4, "shortest_Å": 2.0, "mean_Å": 2.27}, "Si": {"count": 1, "shortest_Å": 2.6, "mean_Å": 2.6}, "Zr": {"count": 10, "shortest_Å": 3.19, "mean_Å": 3.56}}, "charge_e": 2.13, "volume_Å³": 13.1, "moment_μB": 0.0, "atoms_near": "N 1.48 -0.65 -1.17; N 0.36 0.04 2.00; N -0.85 2.13 0.14; Si -1.97 -0.06 -1.71; N -0.54 -2.69 -0.25; N 2.51 1.53 1.15; Zr -0.45 2.06 2.40; N 1.44 2.27 -1.84; Zr 0.62 -2.47 -2.07; Zr 2.48 -0.36 2.25; Zr -0.71 2.68 -2.08; Zr -3.04 1.67 0.29; Zr 1.72 0.52 -3.05"}, "moving_most_across_the_top": "the guest", "at_the_end": {"neighbours": {"N": {"count": 5, "shortest_Å": 2.1, "mean_Å": 2.19}, "Zr": {"count": 8, "shortest_Å": 3.06, "mean_Å": 3.34}}, "charge_e": 2.27, "volume_Å³": 11.9, "moment_μB": 0.0}, "jump_Å": 2.77, "neighbours_left_behind": 10, "other_atoms_that_moved_over_1_Å": [], "band": [[0.0, 0.0], [0.1, 0.27], [0.2, 0.74], [0.7, 1.62], [1.2, 2.13], [1.6, 1.82], [1.9, 1.64], [2.1, 1.47], [2.4, 1.49], [2.6, 1.54], [2.8, 1.44]], "moved_with_spin": false, "rise_in_the_cell's_pressure_from_start_to_top_GPa": 0.49, "estimated_change_at_a_relaxed_volume_eV": {"barrier": 0.01}}}, {"hop": 3, "cell": 2, "between_sites_of": "Zr", "barrier_eV": {"r²SCAN": 0.39, "PBEsol": 0.32, "RPBE": 0.45}, "end_over_start_eV": {"r²SCAN": -2.26, "PBEsol": -2.19, "RPBE": -1.86}, "vacancy's_formation_energy_with_no_guest_eV": {"r²SCAN": 4.47, "PBEsol": 4.95, "RPBE": 3.87}, "log10_of_the_hop's_rate_per_s": {"100 °C": {"r²SCAN": 7.7, "PBEsol": 8.5, "RPBE": 6.8, "spread": 1.7}, "400 °C": {"r²SCAN": 10.3, "PBEsol": 10.7, "RPBE": 9.8, "spread": 0.9}}, "in_r²SCAN": {"at_the_start": {"neighbours": {"N": {"count": 4, "shortest_Å": 2.0, "mean_Å": 2.14}, "Zr": {"count": 7, "shortest_Å": 3.15, "mean_Å": 3.24}}, "charge_e": 2.13, "volume_Å³": 13.1, "moment_μB": 0.0, "atoms_near": "N -0.60 -0.62 1.80; N 2.06 -0.41 0.42; N 0.13 2.04 0.83; N -0.15 -1.40 -1.72; N 1.32 1.61 -2.16; Zr -0.48 1.32 2.82; Zr 1.43 -2.05 2.02; Zr -2.27 -0.98 -2.05; Zr 2.28 1.87 1.31; Zr 2.06 -2.22 -1.16; N 0.85 -3.14 0.26; Zr 0.61 -0.06 -3.24; Zr 0.52 3.15 -1.00"}, "at_the_top": {"neighbours": {"N": {"count": 5, "shortest_Å": 2.07, "mean_Å": 2.27}, "Zr": {"count": 7, "shortest_Å": 3.05, "mean_Å": 3.41}}, "charge_e": 2.21, "volume_Å³": 13.2, "moment_μB": 0.0, "atoms_near": "N -0.70 1.05 1.64; N 1.28 -1.66 0.17; N 0.51 -0.27 -2.10; N 2.16 0.85 0.33; N -2.39 -0.58 -0.98; Zr -1.69 0.71 -2.45; Zr 2.68 -0.89 -1.29; Zr 2.37 -0.66 1.93; N -2.01 -1.57 2.13; Si -2.67 2.02 -0.01; Zr -0.80 -0.18 3.34"}, "moving_most_across_the_top": "the guest", "at_the_end": {"neighbours": {"N": {"count": 6, "shortest_Å": 2.13, "mean_Å": 2.27}, "Zr": {"count": 9, "shortest_Å": 3.12, "mean_Å": 3.43}}, "charge_e": 2.34, "volume_Å³": 11.7, "moment_μB": 0.0}, "jump_Å": 2.49, "neighbours_left_behind": 6, "other_atoms_that_moved_over_1_Å": [], "band": [[0.0, 0.0], [0.1, 0.05], [0.5, 0.2], [0.9, 0.28], [1.2, 0.22], [1.6, 0.34], [2.1, -0.29], [2.4, -1.29], [2.5, -2.08], [2.5, -2.32]], "moved_with_spin": false, "rise_in_the_cell's_pressure_from_start_to_top_GPa": -0.99, "estimated_change_at_a_relaxed_volume_eV": {"barrier": 0.0}}}, {"hop": 4, "cell": 3, "between_sites_of": "Zr", "barrier_eV": {"r²SCAN": 2.83, "PBEsol": 2.83, "RPBE": 2.58}, "end_over_start_eV": {"r²SCAN": -0.22, "PBEsol": -0.13, "RPBE": -0.04}, "vacancy's_formation_energy_with_no_guest_eV": {"r²SCAN": 5.22, "PBEsol": 5.4, "RPBE": 4.23}, "log10_of_the_hop's_rate_per_s": {"100 °C": {"r²SCAN": -25.4, "PBEsol": -25.3, "RPBE": -21.9, "spread": 3.5}, "400 °C": {"r²SCAN": -8.1, "PBEsol": -8.0, "RPBE": -6.1, "spread": 2.0}}, "in_r²SCAN": {"at_the_start": {"neighbours": {"N": {"count": 5, "shortest_Å": 2.0, "mean_Å": 2.19}, "Zr": {"count": 10, "shortest_Å": 3.18, "mean_Å": 3.63}}, "charge_e": 2.31, "volume_Å³": 12.8, "moment_μB": 0.0, "atoms_near": "N 0.51 1.20 1.52; N 1.32 -1.39 0.74; N -1.82 -0.49 0.96; N 0.89 0.99 -1.73; N -1.54 -0.73 -1.97; Zr 1.40 -0.31 2.83; Zr -3.01 -1.06 -0.49; Zr -1.02 1.16 -3.06"}, "at_the_top": {"neighbours": {"N": {"count": 3, "shortest_Å": 1.92, "mean_Å": 2.0}, "Si": {"count": 1, "shortest_Å": 3.05, "mean_Å": 3.05}, "Zr": {"count": 5, "shortest_Å": 3.33, "mean_Å": 3.53}}, "charge_e": 2.27, "volume_Å³": 15.2, "moment_μB": 0.0, "atoms_near": "N 1.80 0.05 0.67; N -0.70 -1.82 -0.03; N -1.26 1.67 -0.39; Si -2.85 0.94 -0.52; Zr 0.17 3.31 -0.29; Zr -1.88 -2.42 -1.54; N 2.07 -0.03 -2.81; N -3.30 0.50 1.11; N -3.19 -0.57 -1.40; N -1.23 -1.51 2.99"}, "moving_most_across_the_top": "the guest", "at_the_end": {"neighbours": {"N": {"count": 6, "shortest_Å": 2.07, "mean_Å": 2.28}, "Si": {"count": 2, "shortest_Å": 3.04, "mean_Å": 3.12}, "Zr": {"count": 10, "shortest_Å": 3.28, "mean_Å": 3.71}}, "charge_e": 2.4, "volume_Å³": 11.7, "moment_μB": 0.0}, "jump_Å": 3.31, "neighbours_left_behind": 9, "other_atoms_that_moved_over_1_Å": [], "band": [[0.0, 0.0], [0.0, 0.19], [0.1, 0.37], [0.4, 0.82], [0.9, 1.43], [1.1, 1.53], [1.5, 1.85], [2.0, 2.83], [3.0, 0.2], [3.3, -0.17], [3.3, -0.2]], "moved_with_spin": false, "rise_in_the_cell's_pressure_from_start_to_top_GPa": 0.27, "estimated_change_at_a_relaxed_volume_eV": {"barrier": -0.03}}}], "run_times": ["r²SCAN relaxations and elastic bands in our DFT code, for a hop into a vacancy, 4 runs (111 atoms): 23 to 46 s each on one H200.", "searches for lower electronic states, and single points in r²SCAN, PBEsol and RPBE, in our DFT code, 7 runs (111 to 112 atoms): 25 to 129 s each on one H200.", "r²SCAN relaxation of an element's crystal in our DFT code (2 atoms): 12 s on 8 vCPUs (AMD EPYC).", "PBEsol relaxation of an element's crystal in our DFT code (2 atoms): 8 s on 8 vCPUs (AMD EPYC).", "RPBE relaxation of an element's crystal in our DFT code (2 atoms): 9 s on 8 vCPUs (AMD EPYC)."]}